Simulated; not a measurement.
{"formula": "Ba5RhP", "space_group": "P2_1/m", "property": "orbital make-up of the electronic states", "method": {"name": "r²SCAN+rVV10, with Löwdin's projections of the states", "program": "our DFT code", "known_error": "In our tests on 61 crystals, our DFT code and VASP agreed within 0.05 eV on a centre and 1 point on a share nine times in ten, but another choice of orbitals often changes a share by 10 to 60% of itself, and typically moves a centre by 0.1 eV, or by 0.3 for an early metal's d and 0.7 for a metal's p."}, "notes": ["Our DFT code projects the states on free atoms' orbitals, made orthogonal by Löwdin's method, and our own script averages over energy, so counts and shares are approximate.", "A shell's centre is the mean energy of the middle 80% of its filled states, over all its element's atoms, and its marks are the means around their 10% and 90% points. Its count includes its share of the bonds, so a formally empty shell has one too.", "Energies are from the Fermi level, and states are counted down to −12 eV, or −17 for Ba 5p and P 3p. A shell may have gaps between its marks, so its centre is a mean and needn't be a level. Weight in a distant band can pull a mark far out, and the centre too.", "Densities of states are of both spins, and are converged to about 5%, except beside narrow peaks and in dips. Those at the Fermi level are averaged over about 0.1 eV, so beside a steep edge they take in its tail.", "The rest of the states lies in shells that aren't named, such as most elements' outer s, or in no orbital, as between the atoms. Most metals' empty p shells aren't projected on, so their neighbours' counts and shares take in part of that weight.", "The empty d shell of Ba is projected on for the shares, and not for the counts.", "The d shell of Ba is wide enough to take in part of the neighbours' states, so its weight at the Fermi level can be too high.", "These states are calculated without spin–orbit coupling, which would split Ba 5p.", "The remaining notes are on the crystal's structure and ground state.", "r²SCAN+rVV10 can give a metal moments that are too large, or that the real one lacks, and can choose the wrong order."], "values": {"filled_shells": {"Ba 5p": {"electrons_per_atom": 6.0, "centre_eV": -14.24, "lower_mark_eV": -14.6, "upper_mark_eV": -13.9}, "Rh 4d": {"electrons_per_atom": 9.0, "centre_eV": -1.76, "lower_mark_eV": -2.1, "upper_mark_eV": -1.5}, "P 3p": {"electrons_per_atom": 5.0, "centre_eV": -2.01, "lower_mark_eV": -2.8, "upper_mark_eV": -1.4}}, "states_at_the_fermi_level_per_eV_per_atom": 0.43, "mean_states_per_eV_per_atom_in_ranges_from_the_fermi_level": {"−1.5 to 0 eV": 0.48, "−0.3 to 0 eV": 0.41, "0 to 0.3 eV": 0.85, "0 to 1.5 eV": 1.12}, "shares_at_the_fermi_level_percent": {"Ba 5d": 70, "Rh 4d": 5, "P 3p": 2, "the rest": 23}, "states_at_the_fermi_level_per_eV_per_atom_of_its_element": {"Ba 5d": 0.42, "Rh 4d": 0.15, "P 3p": 0.06}}, "structure": {"cell": {"a": 8.466, "b": 4.448, "c": 16.61, "beta": 90.15}, "sites": [["Ba", "2e", 0.0679, 0.25, 0.2786], ["Ba", "2e", 0.14, 0.25, 0.9115], ["Ba", "2e", 0.3987, 0.25, 0.7182], ["Ba", "2e", 0.6144, 0.25, 0.9172], ["Ba", "2e", 0.7793, 0.25, 0.5005], ["Rh", "2e", 0.6452, 0.25, 0.1272], ["P", "2e", 0.0861, 0.25, 0.6157]], "relaxed_in": "r²SCAN+rVV10", "starting_structure": "a calculated one from the Alexandria database"}, "ground_state": {"method": "r²SCAN+rVV10", "program": "our DFT code", "energy_above_hull_meV_per_atom": 64, "magnetic_order": "antiferromagnetic"}, "notes_on_the_results": {"notes": ["Within 1.5 eV of the Fermi level the density of states, per eV and atom and averaged over about 0.1 eV, is highest (1.62) at the lower end of that range. Within 1.5 eV of the Fermi level it is lowest (0.096) at −1.20 eV."]}, "run_times": {"this_property": ["Our DFT code, r²SCAN+rVV10 single point with density of states, 2 runs (14 atoms, 120 k-points, 480-point k-mesh for the density of states, spin-polarised): 14 to 38 min each on 16 vCPUs.", "Our DFT code, r²SCAN+rVV10 single point with density of states, 2 runs (14 atoms, 336 k-points, 480-point k-mesh for the density of states, spin-polarised): 16 to 18 min each on 32 vCPUs (AMD EPYC).", "Together these used 32 vCPU-hours.", "Of these, the runs added for the analysis of the shells (methods run: r²SCAN+rVV10) used 12 vCPU-hours.", "Of these, the runs added for the analysis of the Fermi level (methods run: r²SCAN+rVV10) used 20 vCPU-hours.", "A calculation may also rest on runs that weren't added for it."]}}